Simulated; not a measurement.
{"formula": "KNO3", "space_group": "R3m", "property": "spontaneous polarisation and its reversal", "method": {"name": "r²SCAN, by the Berry phase along a path from a relaxed non-polar structure, at 0 K", "program": "The DFT code, with our own scripts for that structure, the path, the branch and the barrier", "known_error": "In our tests on 22 ferroelectric phases, the polarisation at 0 K was typically 28% from the one measured at finite temperature and usually too high, by half or more in all five with barriers under 5 meV per atom. At worst it was 6.6 times the measured one in SrBi₂Ta₂O₉ and 3.5 times in Sn₂P₂S₆, or 1.9 and 2.3 times other published values, which we took up only after seeing those misses. No measurement tests the barrier or the field."}, "notes": ["The polarisation is the change from the reference, a non-polar structure halfway to the reversed crystal, on the one branch that the Berry phase follows over 6 points of a path from there to the crystal, which are interpolated and not relaxed. It is the charge that this route carries, and one that moves other atoms, or turns whole molecules, can give another size or the opposite sign.", "The reference was relaxed with its symmetry held, and is given with its own axes, origin and order of sites.", "The reference is the top of the path. Another route could be easier.", "The ideal field comes from the path's steepest slope of the energy against the polarisation, with the whole crystal turning over at once. Real crystals switch at far lower fields, by moving the walls between domains, if they don't break down first.", "References were sought only in the crystal's primitive cell. An antipolar order that needs a larger cell wasn't tried, and could lie far lower, even below the crystal.", "The remaining notes are on the crystal's structure and ground state.", "The gap in r²SCAN is typically 20 to 30% too narrow, by our tests."], "caution": "Some of these results are doubtful; see the notes after them.", "values": {"spontaneous_polarisation_μC_per_cm2": 12.2, "switching_barrier_upper_bound_meV_per_atom": 27.5, "polar_well_depth_upper_bound_meV_per_atom": 27.5, "ideal_switching_field_upper_bound_MV_per_cm": 38.4, "its_components_along_the_axes_μC_per_cm2": {"c": 12.2}, "quanta_between_branches_μC_per_cm2": {"c": 187}, "shifts_along_the_polarisation_Å": {"K": 0.58, "N": 0.01, "O": 0.0}, "reference_band_gap_eV": 3.66, "reference_energy_above_the_crystal_meV_per_atom": 27.5, "reference_structure": {"space_group": "R32", "cell": {"a": 5.525, "c": 9.832}, "sites": [["K", "3a", 0, 0, 0], ["N", "3b", 0, 0, 0.5], ["O", "9e", 0.2267, 0, 0.5]]}}, "measured": ["Measured: spontaneous polarisation 8 μC/cm² (along [001])."], "structure": {"cell": {"a": 5.446, "c": 8.827}, "sites": [["K", "3a", 0, 0, 0], ["N", "3a", 0, 0, 0.4362], ["O", "9b", 0.1329, 0.8671, 0.4348]], "relaxed_in": "r²SCAN", "starting_structure": "a measured one from the Crystallography Open Database"}, "ground_state": {"method": "r²SCAN", "program": "dft", "energy_above_hull_meV_per_atom": 0, "magnetic_order": "none"}, "notes_on_the_results": {"notes": ["The shifts of the crystal's sites run from the reference to the crystal, and are measured from the mean of the O atoms. The largest shift in any direction is 0.64 Å, of O.", "The path has a gap at every point that was calculated.", "The search went on to far references, which take a large shear, or a shift of over 1.2 Å for some atom or 0.56 Å as a root mean square, but any that DFT was given couldn't be relaxed, or changed too far as it relaxed."]}, "run_times": {"this_property": ["r²SCAN relaxation, 3 runs (5 atoms): from 6 s (5×5×5 k-mesh, 2 steps) to 25 s (144 k-points, 24 steps) on 4 vCPUs (AMD EPYC), summing to 39 s.", "r²SCAN relaxation, 2 runs (5 atoms): 13 s (512 k-points, 7 steps) and 14 s (1,280 k-points, 3 steps) on 16 vCPUs (AMD EPYC).", "r²SCAN single point (5 atoms, 484 k-points): 7 s on 4 vCPUs (AMD EPYC).", "r²SCAN single point with band energies, 3 runs (5 atoms, 5×5×5 k-mesh): from 8 s (bands at 21 k-points) to 9 s (bands at 24 k-points) on 4 vCPUs (AMD EPYC), summing to 26 s.", "r²SCAN single point with Berry-phase polarisation, 6 runs (5 atoms, 6×6×6 k-mesh): 5 to 7 s each on 4 vCPUs (AMD EPYC), summing to 34 s.", "Together these used 14 vCPU-minutes."]}}